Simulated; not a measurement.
{"formula": "In2SnSiP4", "space_group": "Fmm2", "property": "Bader charges", "method": {"name": "r²SCAN, with Bader's analysis of the density", "program": "our DFT code", "known_error": "In our tests on over 100 crystals, our DFT code's and VASP's mean charges of an element differed by 0.01 e in the median, and by about 0.3 e at most, in perchlorates, where our DFT code's match a calculation with all the electrons."}, "notes": ["Sites are numbered by element in the order of the structure's list, and are given only where an element's atoms differ by 0.05 e or more.", "A Bader charge is not an oxidation state: in a salt it's usually smaller, and in an alloy it also counts how the atoms share the space.", "Our own script averages the atoms' charges, and gives any maximum of the density on a bond between two like atoms of a non-metal or metalloid to those atoms.", "Electrons between the atoms, as in an electride, count as an atom's unless the density has a maximum there.", "The values leave out spin–orbit coupling.", "The remaining notes are on the crystal's structure and ground state.", "r²SCAN puts grey tin, the reference for Sn, about 0.1 eV per atom too far below white tin, the metal (against the real difference in Mehl et al., arXiv:2010.07168). So a metal's formation energy can be about 0.1 eV too high for each Sn atom, as our fit to measured intermetallics also finds, with a wide scatter. That changes its energy above the hull only where elemental Sn is a competing phase."], "structure": {"cell": {"a": 7.912, "b": 9.276, "c": 10.29}, "sites": [["In", "8b", 0.25, 0.25, 0], ["Sn", "4a", 0, 0, 0.2132], ["Si", "4a", 0, 0, 0.7509], ["P", "8c", 0, 0.2145, 0.6532], ["P", "8d", 0.235, 0, 0.8783]], "relaxed_in": "r²SCAN", "starting_structure": "a calculated one from the Alexandria database"}, "values": {"mean_charges_e": {"In": 0.96, "Sn": 0.76, "Si": 2.04, "P": -1.18}, "charges_of_unlike_sites_e": {"P1": -1.22, "P2": -1.15}, "mean_basin_volumes_Å3": {"In": 20.9, "Sn": 24.8, "Si": 9.4, "P": 28.2}}, "ground_state": {"method": "r²SCAN", "program": "our DFT code", "energy_above_hull_meV_per_atom": 93, "magnetic_order": "none"}, "run_times": {"this_property": ["Our DFT code, r²SCAN single point with Bader charges (8 atoms, 8×8×8 k-mesh): 25 s on 4 vCPUs (AMD EPYC)."]}}